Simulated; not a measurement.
{"formula": "TiAuGa2", "space_group": "P4/mmm", "property": "surface energy and work function", "of": {"face": "(1 0 0)", "terminations": ["TiGa, with AuGa at 2.03 Å beneath it as cut", "AuGa, with TiGa at 2.03 Å beneath it as cut"]}, "method": {"name": "r²SCAN on a slab", "program": "dft", "known_error": "In our r²SCAN tests, work functions were 0.2 eV too low on average and up to 0.7 (37 faces of 16 crystals), and five elements' mean surface energies within 21% of measurement; compounds' are untested."}, "notes": ["The surface stress is rough: in our test on one face of a metal, it went from 0.8 to 1.9 N/m with the mesh and the thickness.", "The cut breaks 12.8 Au–Ga (2.80 Å), 12.8 Ga–Ga (2.88 Å), 12.8 Ti–Au (2.88 Å) and 12.8 Ti–Ga (2.80 Å) bonds per nm², for the two new faces together.", "The slab's two sides differ, so its energy and stress are their means, and any pair of numbers is in the order of the terminations.", "The slab is bare and stoichiometric. A learned potential (PET-OMat) chose its cut and starting positions, from which r²SCAN relaxed it, with its middle held. A reconstruction may have been missed, and no other thickness was tried.", "The values leave out spin–orbit coupling."], "structure": {"cell": {"a": 4.067, "c": 3.842}, "sites": [["Ti", "1a", 0, 0, 0], ["Au", "1c", 0.5, 0.5, 0], ["Ga", "2e", 0, 0.5, 0.5]], "relaxed_in": "r²SCAN", "starting_structure": "a calculated one from the Open Quantum Materials Database", "slab": {"atoms": 16, "thickness_A": 16.3, "surface_cell": {"a": 3.84, "b": 4.07, "gamma": 90.0}}}, "values": {"mean_surface_energy_J_per_m2": 1.45, "work_function_eV": [3.98, 4.48], "mean_tensile_surface_stress_averaged_over_directions_N_per_m": 2.5, "outer_atoms_move_out_from_slab_middle_A": [{"Ti": -0.09, "Ga": 0.13}, {"Au": -0.01, "Ga": -0.02}]}, "ground_state": {"method": "r²SCAN", "program": "dft", "energy_above_hull_meV_per_atom": 0, "magnetic_order": "none"}, "run_times": {"this_property": ["The learned potential PET-OMat, first guess at the structure, which DFT may not use (4 atoms): 13 s on 4 vCPUs (Intel Xeon).", "The learned potential PET-OMat, screening and relaxations of candidate slabs, 3 runs (at most 112 atoms): from 24 s (1 face) to 98 s (13 faces) on 16 vCPUs, summing to 2.5 min.", "r²SCAN relaxation in a fixed cell, 2 runs (cell with vacuum, 5 steps): 46 s (16 atoms, 90 k-points) and 2.9 min (28 atoms, 49 k-points) on 4 vCPUs.", "r²SCAN single point, 4 runs: from 16 s (4 atoms, 3,360 k-points) to 2.4 min (28 atoms, 100 k-points, cell with vacuum) on 4 vCPUs, summing to 5.0 min.", "r²SCAN relaxation in a fixed cell, 2 runs (cell with vacuum): 29 s (16 atoms, 81 k-points, 5 steps) and 51 s (32 atoms, 49 k-points, 6 steps) on 16 vCPUs (Intel Xeon).", "r²SCAN single point, 3 runs: from 17 s (4 atoms, 3,332 k-points) to 74 s (16 atoms, 196 k-points, cell with vacuum) on 4 vCPUs (Intel Xeon), summing to 1.9 min.", "r²SCAN single point (32 atoms, 100 k-points, cell with vacuum): 18 s on 16 vCPUs (AMD EPYC).", "Together these used 1.8 vCPU-hours.", "These runs were for 4 cuts of its faces together."]}}